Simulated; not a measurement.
{"material": "amorphous Be₀.₅Ta₀.₅O₁.₅N₀.₁₇ on GaN", "family": "amorphous insulators on GaN and silicon carbide", "design": {"channel": "GaN", "host": "Be", "guest": "Ta", "share": 0.5, "nitrogen": 0.1}, "what": "one periodic stack of amorphous Be₀.₅Ta₀.₅O₁.₅N₀.₁₇ and GaN(0001), with two interfaces", "formula": "Be22Ga120Ta22H18N128O74", "method": "Quenched from the melt with the learned potential PET-MAD, and partly relaxed in r²SCAN with the channel's inner planes held. The barriers use this stack's line-up, HSE06 edges for the channel, and dielectric-dependent PBE0 edges for the vibrating glass. The channel is two mirrored halves, whose backs are capped with hydrogen and face each other across a gap.", "check_against_measurements": {"summary": "Barriers for holes were compared with 18 photoemission values from three groups, mostly of simple oxides on GaN. A change of insulator within one group's values was 0.63 eV off, against 1.03 eV for predicting no change, but among the metal oxides alone it was hardly better than predicting no change. Barriers for electrons failed the same check (1.6 eV off, no better than no change), and oxynitrides, the interface's own dipole and the other properties are unchecked.", "properties": {"barrier for holes": {"bar": "missed, with an error in a change of 0.63 eV, where 0.5 was allowed and predicting no change gives 1.03", "least_change_taken_as_resolved": "0.65 eV"}}, "failed": {"barrier for electrons": "an error in a change of 1.63 eV, against a bar of 0.50 and 1.60 for predicting no change"}}, "known_limit": "Against 12 measured cases on GaN and SiC, ten of this method's conduction edges were within about 0.8 eV, as often high as low. MgO's was about 3 eV too low, and that of an oxide of Al and Ti 1.5 eV too high. So a change in the barrier for electrons between insulators was no better than predicting none.", "caveats": ["By our own rule, a cell is partly crystallised if its cations' strongest Bragg peak is over half a perfect crystal's. Glassy ones have 0.15 to 0.4 of it, and some lie between.", "The hybrid's gaps of these glasses can miss those of real films by about 2 eV either way. Silica's is 9.9 eV against a measured 8.9 (Afanas'ev and Stesmans, 2000), and MgO's barriers on GaN are 2.3 eV for holes and 0.1 for electrons, against a measured 1.2 and 2.8 (Supardan and colleagues, 2019)."], "against_photoemission": "This very pair wasn't compared. In the check's Ta₂O₅ on GaN, the insulator's conduction edge over the channel's valence edge is 0.78 eV above one group's measured value, and the barrier for holes is 0.44 eV above one group's measured value. Nitrogen moves the valence edge, and this design may miss by another amount.", "quench_ps": 14.1, "partly_crystallised": false, "strongest_bragg_peak_of_the_cations": 0.173, "barriers_ev": {"electrons": 1.328, "holes": 0.82}, "r2scan_gap_at_one_k_point_ev": 1.772, "largest_force_left_ev_angstrom": 0.067, "structure_from_learned_potential": {"lattice_angstrom": [[9.567, 5.524, 0.0], [-9.567, 5.524, 0.0], [0.0, 0.0, 45.445]], "sites_fractional": [["Ga", 0.9973, 0.5053, 0.6179], ["Ga", 0.1687, 0.8402, 0.6189], ["Ga", 0.0077, 0.0115, 0.6176], ["Ga", 0.1687, 0.3418, 0.6145], ["Ga", 0.3346, 0.669, 0.6167], ["Ga", 0.3355, 0.1693, 0.6141], ["Ga", 0.5013, 0.5041, 0.6168], ["Ga", 0.6658, 0.838, 0.6169], ["Ga", 0.4959, 0.9983, 0.6193], ["Ga", 0.665, 0.3375, 0.6179], ["Ga", 0.8334, 0.6709, 0.615], ["Ga", 0.8382, 0.1715, 0.6178], ["N", 0.1658, 0.6708, 0.6049], ["N", 0.3343, 0.0002, 0.6025], ["N", 0.1714, 0.1756, 0.6019], ["N", 0.3371, 0.5055, 0.6017], ["N", 0.4988, 0.8371, 0.6028], ["N", 0.5017, 0.338, 0.6021], ["N", 0.667, 0.6725, 0.6028], ["N", 0.8362, 0.0038, 0.6039], ["N", 0.6662, 0.1676, 0.606], ["N", 0.8319, 0.501, 0.6028], ["N", 0.0025, 0.8402, 0.6043], ["N", 0.9993, 0.34, 0.6022], ["Ga", 0.1665, 0.6671, 0.5609], ["Ga", 0.3338, 0.9991, 0.56], ["Ga", 0.1671, 0.1677, 0.5594], ["Ga", 0.3343, 0.5009, 0.5595], ["Ga", 0.4998, 0.8341, 0.5602], ["Ga", 0.5006, 0.3344, 0.5597], ["Ga", 0.6662, 0.6675, 0.56], ["Ga", 0.8338, 0.0005, 0.5606], ["Ga", 0.6662, 0.1663, 0.5614], ["Ga", 0.8331, 0.4992, 0.56], ["Ga", 0.0011, 0.8348, 0.5606], ["Ga", 0.9995, 0.3342, 0.5599], ["N", 0.0, 0.5, 0.5462], ["N", 0.1667, 0.8333, 0.5462], ["N", 0.0, 0.0, 0.5462], ["N", 0.1667, 0.3333, 0.5462], ["N", 0.3333, 0.6667, 0.5462], ["N", 0.3333, 0.1667, 0.5462], ["N", 0.5, 0.5, 0.5462], ["N", 0.6667, 0.8333, 0.5462], ["N", 0.5, 0.0, 0.5462], ["N", 0.6667, 0.3333, 0.5462], ["N", 0.8333, 0.6667, 0.5462], ["N", 0.8333, 0.1667, 0.5462], ["Ga", 0.0, 0.5, 0.5031], ["Ga", 0.1667, 0.8333, 0.5031], ["Ga", 0.0, 0.0, 0.5031], ["Ga", 0.1667, 0.3333, 0.5031], ["Ga", 0.3333, 0.6667, 0.5031], ["Ga", 0.3333, 0.1667, 0.5031], ["Ga", 0.5, 0.5, 0.5031], ["Ga", 0.6667, 0.8333, 0.5031], ["Ga", 0.5, 0.0, 0.5031], ["Ga", 0.6667, 0.3333, 0.5031], ["Ga", 0.8333, 0.6667, 0.5031], ["Ga", 0.8333, 0.1667, 0.5031], ["N", 0.1667, 0.6667, 0.489], ["N", 0.3333, 1.0, 0.489], ["N", 0.1667, 0.1667, 0.489], ["N", 0.3333, 0.5, 0.489], ["N", 0.5, 0.8333, 0.489], ["N", 0.5, 0.3333, 0.489], ["N", 0.6667, 0.6667, 0.489], ["N", 0.8333, 1.0, 0.489], ["N", 0.6667, 0.1667, 0.489], ["N", 0.8333, 0.5, 0.489], ["N", 0.0, 0.8333, 0.489], ["N", 1.0, 0.3333, 0.489], ["Ga", 0.1667, 0.6667, 0.4459], ["Ga", 0.3333, 1.0, 0.4459], ["Ga", 0.1667, 0.1667, 0.4459], ["Ga", 0.3333, 0.5, 0.4459], ["Ga", 0.5, 0.8333, 0.4459], ["Ga", 0.5, 0.3333, 0.4459], ["Ga", 0.6667, 0.6667, 0.4459], ["Ga", 0.8333, 1.0, 0.4459], ["Ga", 0.6667, 0.1667, 0.4459], ["Ga", 0.8333, 0.5, 0.4459], ["Ga", 0.0, 0.8333, 0.4459], ["Ga", 1.0, 0.3333, 0.4459], ["N", 0.0, 0.5, 0.4319], ["N", 0.1667, 0.8333, 0.4319], ["N", 0.0, 0.0, 0.4319], ["N", 0.1667, 0.3333, 0.4319], ["N", 0.3333, 0.6667, 0.4319], ["N", 0.3333, 0.1667, 0.4319], ["N", 0.5, 0.5, 0.4319], ["N", 0.6667, 0.8333, 0.4319], ["N", 0.5, 0.0, 0.4319], ["N", 0.6667, 0.3333, 0.4319], ["N", 0.8333, 0.6667, 0.4319], ["N", 0.8333, 0.1667, 0.4319], ["Ga", 0.0, 0.5, 0.3888], ["Ga", 0.1667, 0.8333, 0.3888], ["Ga", 0.0, 0.0, 0.3888], ["Ga", 0.1667, 0.3333, 0.3888], ["Ga", 0.3333, 0.6667, 0.3888], ["Ga", 0.3333, 0.1667, 0.3888], ["Ga", 0.5, 0.5, 0.3888], ["Ga", 0.6667, 0.8333, 0.3888], ["Ga", 0.5, 0.0, 0.3888], ["Ga", 0.6667, 0.3333, 0.3888], ["Ga", 0.8333, 0.6667, 0.3888], ["Ga", 0.8333, 0.1667, 0.3888], ["N", 0.1667, 0.6667, 0.3747], ["N", 0.3333, 1.0, 0.3747], ["N", 0.1667, 0.1667, 0.3747], ["N", 0.3333, 0.5, 0.3747], ["N", 0.5, 0.8333, 0.3747], ["N", 0.5, 0.3333, 0.3747], ["N", 0.6667, 0.6667, 0.3747], ["N", 0.8333, 1.0, 0.3747], ["N", 0.6667, 0.1667, 0.3747], ["N", 0.8333, 0.5, 0.3747], ["N", 0.0, 0.8333, 0.3747], ["N", 1.0, 0.3333, 0.3747], ["H", 0.3333, 1.0, 0.3523], ["H", 0.1667, 0.1667, 0.3523], ["H", 0.3333, 0.5, 0.3523], ["H", 0.5, 0.8333, 0.3523], ["H", 0.6667, 0.6667, 0.3523], ["H", 0.6667, 0.1667, 0.3523], ["H", 0.8333, 0.5, 0.3523], ["H", 0.0, 0.8333, 0.3523], ["H", 1.0, 0.3333, 0.3523], ["Ga", 0.0073, 0.5192, 0.9988], ["Ga", 0.1525, 0.8102, 0.0004], ["Ga", 0.9995, 0.9847, 0.0001], ["Ga", 0.1672, 0.331, 0.0], ["Ga", 0.3398, 0.6576, 0.0025], ["Ga", 0.3302, 0.1598, 0.9979], ["Ga", 0.5017, 0.494, 0.0016], ["Ga", 0.6678, 0.8319, 0.9956], ["Ga", 0.4931, 0.9903, 0.9993], ["Ga", 0.6647, 0.3264, 0.0022], ["Ga", 0.8252, 0.6556, 0.9996], ["Ga", 0.8382, 0.1657, 0.0019], ["N", 0.1787, 0.6627, 0.0168], ["N", 0.3232, 0.9883, 0.012], ["N", 0.1625, 0.1597, 0.0128], ["N", 0.3346, 0.4901, 0.0159], ["N", 0.5038, 0.8313, 0.0139], ["N", 0.4956, 0.3228, 0.0143], ["N", 0.6652, 0.6663, 0.0136], ["N", 0.8363, 0.9948, 0.0127], ["N", 0.6629, 0.1567, 0.0145], ["N", 0.8308, 0.4943, 0.0144], ["N", 0.9923, 0.8198, 0.0158], ["N", 0.0033, 0.3417, 0.0124], ["Ga", 0.1682, 0.6662, 0.0583], ["Ga", 0.3319, 0.9983, 0.0561], ["Ga", 0.1663, 0.1657, 0.0564], ["Ga", 0.3334, 0.4988, 0.0579], ["Ga", 0.5014, 0.8336, 0.0567], ["Ga", 0.4988, 0.3316, 0.0572], ["Ga", 0.667, 0.6679, 0.0566], ["Ga", 0.8332, 0.9979, 0.0564], ["Ga", 0.6657, 0.1648, 0.0573], ["Ga", 0.8337, 0.5, 0.0572], ["Ga", 0.9989, 0.8317, 0.0577], ["Ga", 0.0014, 0.3358, 0.0564], ["N", 0.0, 0.5, 0.0712], ["N", 0.1667, 0.8333, 0.0712], ["N", 0.0, 0.0, 0.0712], ["N", 0.1667, 0.3333, 0.0712], ["N", 0.3333, 0.6667, 0.0712], ["N", 0.3333, 0.1667, 0.0712], ["N", 0.5, 0.5, 0.0712], ["N", 0.6667, 0.8333, 0.0712], ["N", 0.5, 0.0, 0.0712], ["N", 0.6667, 0.3333, 0.0712], ["N", 0.8333, 0.6667, 0.0712], ["N", 0.8333, 0.1667, 0.0712], ["Ga", 0.0, 0.5, 0.1143], ["Ga", 0.1667, 0.8333, 0.1143], ["Ga", 0.0, 0.0, 0.1143], ["Ga", 0.1667, 0.3333, 0.1143], ["Ga", 0.3333, 0.6667, 0.1143], ["Ga", 0.3333, 0.1667, 0.1143], ["Ga", 0.5, 0.5, 0.1143], ["Ga", 0.6667, 0.8333, 0.1143], ["Ga", 0.5, 0.0, 0.1143], ["Ga", 0.6667, 0.3333, 0.1143], ["Ga", 0.8333, 0.6667, 0.1143], ["Ga", 0.8333, 0.1667, 0.1143], ["N", 0.1667, 0.6667, 0.1284], ["N", 0.3333, 1.0, 0.1284], ["N", 0.1667, 0.1667, 0.1284], ["N", 0.3333, 0.5, 0.1284], ["N", 0.5, 0.8333, 0.1284], ["N", 0.5, 0.3333, 0.1284], ["N", 0.6667, 0.6667, 0.1284], ["N", 0.8333, 1.0, 0.1284], ["N", 0.6667, 0.1667, 0.1284], ["N", 0.8333, 0.5, 0.1284], ["N", 0.0, 0.8333, 0.1284], ["N", 1.0, 0.3333, 0.1284], ["Ga", 0.1667, 0.6667, 0.1714], ["Ga", 0.3333, 1.0, 0.1714], ["Ga", 0.1667, 0.1667, 0.1714], ["Ga", 0.3333, 0.5, 0.1714], ["Ga", 0.5, 0.8333, 0.1714], ["Ga", 0.5, 0.3333, 0.1714], ["Ga", 0.6667, 0.6667, 0.1714], ["Ga", 0.8333, 1.0, 0.1714], ["Ga", 0.6667, 0.1667, 0.1714], ["Ga", 0.8333, 0.5, 0.1714], ["Ga", 0.0, 0.8333, 0.1714], ["Ga", 1.0, 0.3333, 0.1714], ["N", 0.0, 0.5, 0.1855], ["N", 0.1667, 0.8333, 0.1855], ["N", 0.0, 0.0, 0.1855], ["N", 0.1667, 0.3333, 0.1855], ["N", 0.3333, 0.6667, 0.1855], ["N", 0.3333, 0.1667, 0.1855], ["N", 0.5, 0.5, 0.1855], ["N", 0.6667, 0.8333, 0.1855], ["N", 0.5, 0.0, 0.1855], ["N", 0.6667, 0.3333, 0.1855], ["N", 0.8333, 0.6667, 0.1855], ["N", 0.8333, 0.1667, 0.1855], ["Ga", 0.0, 0.5, 0.2286], ["Ga", 0.1667, 0.8333, 0.2286], ["Ga", 0.0, 0.0, 0.2286], ["Ga", 0.1667, 0.3333, 0.2286], ["Ga", 0.3333, 0.6667, 0.2286], ["Ga", 0.3333, 0.1667, 0.2286], ["Ga", 0.5, 0.5, 0.2286], ["Ga", 0.6667, 0.8333, 0.2286], ["Ga", 0.5, 0.0, 0.2286], ["Ga", 0.6667, 0.3333, 0.2286], ["Ga", 0.8333, 0.6667, 0.2286], ["Ga", 0.8333, 0.1667, 0.2286], ["N", 0.1667, 0.6667, 0.2427], ["N", 0.3333, 1.0, 0.2427], ["N", 0.1667, 0.1667, 0.2427], ["N", 0.3333, 0.5, 0.2427], ["N", 0.5, 0.8333, 0.2427], ["N", 0.5, 0.3333, 0.2427], ["N", 0.6667, 0.6667, 0.2427], ["N", 0.8333, 1.0, 0.2427], ["N", 0.6667, 0.1667, 0.2427], ["N", 0.8333, 0.5, 0.2427], ["N", 0.0, 0.8333, 0.2427], ["N", 1.0, 0.3333, 0.2427], ["H", 0.3333, 1.0, 0.2651], ["H", 0.1667, 0.1667, 0.2651], ["H", 0.3333, 0.5, 0.2651], ["H", 0.5, 0.8333, 0.2651], ["H", 0.6667, 0.6667, 0.2651], ["H", 0.6667, 0.1667, 0.2651], ["H", 0.8333, 0.5, 0.2651], ["H", 0.0, 0.8333, 0.2651], ["H", 1.0, 0.3333, 0.2651], ["O", 0.4378, 0.1339, 0.9091], ["O", 0.8115, 0.6327, 0.6544], ["Be", 0.6395, 0.5406, 0.9376], ["O", 0.4738, 0.6657, 0.7051], ["Ta", 0.1153, 0.1953, 0.7843], ["N", 0.5408, 0.2966, 0.81], ["O", 0.9179, 0.079, 0.7045], ["Be", 0.2069, 0.7317, 0.726], ["O", 0.3833, 0.3504, 0.914], ["O", 0.7115, 0.684, 0.7037], ["Ta", 0.2292, 0.9415, 0.7716], ["O", 0.9903, 0.0576, 0.7597], ["O", 0.3913, 0.6132, 0.8445], ["Ta", 0.1282, 0.9996, 0.8774], ["Ta", 0.8209, 0.6971, 0.7978], ["Be", 0.1665, 0.785, 0.8427], ["O", 0.228, 0.8475, 0.8127], ["O", 0.9758, 0.1506, 0.8138], ["O", 0.9434, 0.6115, 0.9066], ["Be", 0.348, 0.2014, 0.9236], ["O", 0.0491, 0.0731, 0.6561], ["Be", 0.8525, 0.064, 0.871], ["O", 0.4938, 0.8625, 0.8172], ["O", 0.2791, 0.35, 0.8164], ["O", 0.5551, 0.611, 0.9142], ["O", 0.0038, 0.7476, 0.7703], ["O", 0.8051, 0.4155, 0.8667], ["Ta", 0.2406, 0.4987, 0.7525], ["O", 0.0506, 0.6328, 0.7126], ["O", 0.4507, 0.408, 0.8579], ["O", 0.5662, 0.7917, 0.8777], ["O", 0.6655, 0.3114, 0.9619], ["O", 0.2008, 0.8767, 0.7315], ["O", 0.8988, 0.203, 0.6569], ["Be", 0.4865, 0.2172, 0.6695], ["O", 0.0034, 0.0456, 0.8613], ["O", 0.3347, 0.1227, 0.7536], ["O", 0.2229, 0.6545, 0.7543], ["O", 0.8661, 0.8087, 0.9121], ["O", 0.1685, 0.8682, 0.9187], ["Ta", 0.516, 0.843, 0.6847], ["O", 0.8989, 0.4435, 0.7618], ["Be", 0.0135, 0.3584, 0.6615], ["Be", 0.1976, 0.1427, 0.6725], ["O", 0.3925, 0.9416, 0.7732], ["O", 0.6264, 0.3371, 0.6584], ["O", 0.3964, 0.7829, 0.9197], ["Be", 0.7924, 0.4886, 0.895], ["N", 0.1796, 0.6743, 0.865], ["Ta", 0.8118, 0.0248, 0.7376], ["N", 0.4976, 0.9857, 0.9558], ["Be", 0.484, 0.8006, 0.9496], ["O", 0.2744, 0.5239, 0.9032], ["Be", 0.3756, 0.8735, 0.8034], ["Be", 0.0523, 0.6814, 0.8812], ["O", 0.7058, 0.8319, 0.754], ["Be", 0.1525, 0.0538, 0.9455], ["Ta", 0.5907, 0.7924, 0.8359], ["Ta", 0.6101, 0.6465, 0.7401], ["O", 0.7684, 0.9487, 0.8411], ["O", 0.3768, 0.647, 0.9627], ["Be", 0.9227, 0.9945, 0.8294], ["O", 0.8217, 0.1741, 0.7562], ["Be", 0.4585, 0.096, 0.8724], ["O", 0.8651, 0.2047, 0.8608], ["Ta", 0.3558, 0.4818, 0.9374], ["O", 0.2511, 0.3028, 0.751], ["Be", 0.9019, 0.313, 0.775], ["Ta", 0.3412, 0.6863, 0.8805], ["Ta", 0.3422, 0.5013, 0.679], ["Ta", 0.9043, 0.5867, 0.7432], ["Be", 0.5181, 0.4499, 0.8938], ["N", 0.652, 0.8403, 0.9539], ["O", 0.1985, 0.0634, 0.702], ["O", 0.4337, 0.5729, 0.7613], ["Ta", 0.6687, 0.5253, 0.6801], ["O", 0.1687, 0.399, 0.6537], ["O", 0.651, 0.6865, 0.813], ["O", 0.6071, 0.1857, 0.8557], ["O", 0.3357, 0.8143, 0.703], ["Ta", 0.6798, 0.1667, 0.945], ["O", 0.8056, 0.4958, 0.7047], ["Be", 0.9459, 0.1064, 0.6723], ["O", 0.8165, 0.5524, 0.8189], ["O", 0.8354, 0.1749, 0.9617], ["O", 0.6494, 0.8629, 0.6565], ["N", 0.3056, 0.0967, 0.8579], ["O", 0.5089, 0.483, 0.9613], ["O", 0.9305, 0.8763, 0.812], ["O", 0.2135, 0.1016, 0.7994], ["O", 0.9795, 0.4788, 0.6595], ["O", 0.4655, 0.9727, 0.661], ["O", 0.2055, 0.3558, 0.9599], ["O", 0.8321, 0.2896, 0.8086], ["Ta", 0.9717, 0.7405, 0.9394], ["O", 0.4565, 0.1569, 0.7009], ["Be", 0.9513, 0.5428, 0.6874], ["O", 0.1744, 0.858, 0.6597], ["Ta", 0.3663, 0.9431, 0.9209], ["N", 0.0447, 0.6698, 0.9687], ["O", 0.7861, 0.636, 0.9575], ["O", 0.3371, 0.1467, 0.6544], ["O", 0.0274, 0.9335, 0.961], ["O", 0.1691, 0.1001, 0.9131], ["Ta", 0.3733, 0.2472, 0.8292], ["Be", 0.367, 0.4664, 0.8405], ["Be", 0.8953, 0.2179, 0.8286], ["O", 0.6575, 0.4669, 0.9081], ["O", 0.4113, 0.9348, 0.8805], ["O", 0.6391, 0.9593, 0.7133], ["O", 0.7877, 0.0034, 0.9007], ["O", 0.2091, 0.471, 0.7127], ["N", 0.5003, 0.5052, 0.6587], ["N", 0.7368, 0.5971, 0.759], ["Be", 0.7613, 0.247, 0.8752], ["O", 0.0807, 0.3608, 0.7758], ["O", 0.3041, 0.1375, 0.9573], ["Ta", 0.704, 0.8225, 0.915], ["O", 0.5137, 0.4282, 0.7179], ["Ta", 0.2947, 0.961, 0.6901], ["Ta", 0.3482, 0.2428, 0.723], ["Ta", 0.7136, 0.3448, 0.8288], ["O", 0.0618, 0.8117, 0.863], ["O", 0.2735, 0.2967, 0.6883], ["O", 0.7288, 0.2219, 0.908], ["O", 0.3607, 0.6657, 0.6571]]}, "structure_after_r2scan": {"lattice_angstrom": [[9.567, 5.524, 0.0], [-9.567, 5.524, 0.0], [0.0, 0.0, 45.445]], "sites_fractional": [["Ga", 0.9968, 0.5063, 0.6182], ["Ga", 0.1683, 0.841, 0.6192], ["Ga", 0.007, 0.0121, 0.6181], ["Ga", 0.1682, 0.343, 0.6147], ["Ga", 0.3343, 0.6698, 0.6168], ["Ga", 0.3347, 0.1698, 0.6146], ["Ga", 0.5006, 0.5046, 0.6172], ["Ga", 0.6653, 0.8389, 0.6172], ["Ga", 0.4954, 0.9992, 0.6193], ["Ga", 0.6644, 0.3382, 0.6183], ["Ga", 0.8325, 0.6715, 0.6153], ["Ga", 0.8376, 0.1722, 0.6179], ["N", 0.1655, 0.6718, 0.605], ["N", 0.3337, 0.0011, 0.6027], ["N", 0.1708, 0.1762, 0.6022], ["N", 0.3367, 0.5064, 0.6019], ["N", 0.4985, 0.838, 0.6029], ["N", 0.501, 0.3383, 0.6024], ["N", 0.6663, 0.6732, 0.6029], ["N", 0.8362, 0.0048, 0.6039], ["N", 0.6658, 0.1686, 0.606], ["N", 0.8313, 0.5017, 0.6031], ["N", 0.002, 0.8409, 0.6045], ["N", 0.9991, 0.3413, 0.6024], ["Ga", 0.1663, 0.6673, 0.5611], ["Ga", 0.3337, 0.9992, 0.5602], ["Ga", 0.1671, 0.1679, 0.5597], ["Ga", 0.3343, 0.501, 0.5597], ["Ga", 0.4998, 0.8343, 0.5603], ["Ga", 0.5005, 0.3345, 0.56], ["Ga", 0.666, 0.6675, 0.5602], ["Ga", 0.8339, 0.0006, 0.5607], ["Ga", 0.6662, 0.1665, 0.5615], ["Ga", 0.833, 0.4993, 0.5602], ["Ga", 0.001, 0.835, 0.5608], ["Ga", 0.9995, 0.3345, 0.56], ["N", 0.0, 0.5, 0.5462], ["N", 0.1667, 0.8333, 0.5462], ["N", 0.0, 0.0, 0.5462], ["N", 0.1667, 0.3333, 0.5462], ["N", 0.3333, 0.6667, 0.5462], ["N", 0.3333, 0.1667, 0.5462], ["N", 0.5, 0.5, 0.5462], ["N", 0.6667, 0.8333, 0.5462], ["N", 0.5, 0.0, 0.5462], ["N", 0.6667, 0.3333, 0.5462], ["N", 0.8333, 0.6667, 0.5462], ["N", 0.8333, 0.1667, 0.5462], ["Ga", 0.0, 0.5, 0.5031], ["Ga", 0.1667, 0.8333, 0.5031], ["Ga", 0.0, 0.0, 0.5031], ["Ga", 0.1667, 0.3333, 0.5031], ["Ga", 0.3333, 0.6667, 0.5031], ["Ga", 0.3333, 0.1667, 0.5031], ["Ga", 0.5, 0.5, 0.5031], ["Ga", 0.6667, 0.8333, 0.5031], ["Ga", 0.5, 0.0, 0.5031], ["Ga", 0.6667, 0.3333, 0.5031], ["Ga", 0.8333, 0.6667, 0.5031], ["Ga", 0.8333, 0.1667, 0.5031], ["N", 0.1667, 0.6667, 0.489], ["N", 0.3333, 1.0, 0.489], ["N", 0.1667, 0.1667, 0.489], ["N", 0.3333, 0.5, 0.489], ["N", 0.5, 0.8333, 0.489], ["N", 0.5, 0.3333, 0.489], ["N", 0.6667, 0.6667, 0.489], ["N", 0.8333, 1.0, 0.489], ["N", 0.6667, 0.1667, 0.489], ["N", 0.8333, 0.5, 0.489], ["N", 0.0, 0.8333, 0.489], ["N", 1.0, 0.3333, 0.489], ["Ga", 0.1667, 0.6667, 0.4459], ["Ga", 0.3333, 1.0, 0.4459], ["Ga", 0.1667, 0.1667, 0.4459], ["Ga", 0.3333, 0.5, 0.4459], ["Ga", 0.5, 0.8333, 0.4459], ["Ga", 0.5, 0.3333, 0.4459], ["Ga", 0.6667, 0.6667, 0.4459], ["Ga", 0.8333, 1.0, 0.4459], ["Ga", 0.6667, 0.1667, 0.4459], ["Ga", 0.8333, 0.5, 0.4459], ["Ga", 0.0, 0.8333, 0.4459], ["Ga", 1.0, 0.3333, 0.4459], ["N", 0.0, 0.5, 0.4319], ["N", 0.1667, 0.8333, 0.4319], ["N", 0.0, 0.0, 0.4319], ["N", 0.1667, 0.3333, 0.4319], ["N", 0.3333, 0.6667, 0.4319], ["N", 0.3333, 0.1667, 0.4319], ["N", 0.5, 0.5, 0.4319], ["N", 0.6667, 0.8333, 0.4319], ["N", 0.5, 0.0, 0.4319], ["N", 0.6667, 0.3333, 0.4319], ["N", 0.8333, 0.6667, 0.4319], ["N", 0.8333, 0.1667, 0.4319], ["Ga", 0.0, 0.5, 0.3888], ["Ga", 0.1667, 0.8333, 0.3888], ["Ga", 0.0, 0.0, 0.3888], ["Ga", 0.1667, 0.3333, 0.3888], ["Ga", 0.3333, 0.6667, 0.3888], ["Ga", 0.3333, 0.1667, 0.3888], ["Ga", 0.5, 0.5, 0.3888], ["Ga", 0.6667, 0.8333, 0.3888], ["Ga", 0.5, 0.0, 0.3888], ["Ga", 0.6667, 0.3333, 0.3888], ["Ga", 0.8333, 0.6667, 0.3888], ["Ga", 0.8333, 0.1667, 0.3888], ["N", 0.1667, 0.6667, 0.3747], ["N", 0.3333, 1.0, 0.3747], ["N", 0.1667, 0.1667, 0.3747], ["N", 0.3333, 0.5, 0.3747], ["N", 0.5, 0.8333, 0.3747], ["N", 0.5, 0.3333, 0.3747], ["N", 0.6667, 0.6667, 0.3747], ["N", 0.8333, 1.0, 0.3747], ["N", 0.6667, 0.1667, 0.3747], ["N", 0.8333, 0.5, 0.3747], ["N", 0.0, 0.8333, 0.3747], ["N", 1.0, 0.3333, 0.3747], ["H", 0.3333, 1.0, 0.3523], ["H", 0.1667, 0.1667, 0.3523], ["H", 0.3333, 0.5, 0.3523], ["H", 0.5, 0.8333, 0.3523], ["H", 0.6667, 0.6667, 0.3523], ["H", 0.6667, 0.1667, 0.3523], ["H", 0.8333, 0.5, 0.3523], ["H", 0.0, 0.8333, 0.3523], ["H", 1.0, 0.3333, 0.3523], ["Ga", 0.007, 0.5204, 0.9984], ["Ga", 0.1542, 0.8136, 0.0005], ["Ga", 0.0012, 0.9873, 0.0001], ["Ga", 0.1682, 0.3321, 0.0002], ["Ga", 0.3399, 0.6587, 0.0027], ["Ga", 0.332, 0.1613, 0.9983], ["Ga", 0.5026, 0.4943, 0.0019], ["Ga", 0.6672, 0.8334, 0.9969], ["Ga", 0.4964, 0.9939, 0.998], ["Ga", 0.6641, 0.3227, 0.0011], ["Ga", 0.8252, 0.6573, 0.9994], ["Ga", 0.8366, 0.1664, 0.0012], ["N", 0.1775, 0.663, 0.0165], ["N", 0.3256, 0.9899, 0.012], ["N", 0.1641, 0.1613, 0.013], ["N", 0.3356, 0.4913, 0.0159], ["N", 0.503, 0.8328, 0.0141], ["N", 0.4982, 0.3239, 0.0143], ["N", 0.6655, 0.6668, 0.0138], ["N", 0.8377, 0.9974, 0.0127], ["N", 0.6643, 0.1567, 0.0149], ["N", 0.8294, 0.4938, 0.0135], ["N", 0.9923, 0.8212, 0.0158], ["N", 0.0032, 0.3418, 0.0119], ["Ga", 0.1681, 0.6663, 0.0582], ["Ga", 0.3325, 0.9984, 0.056], ["Ga", 0.1665, 0.1659, 0.0565], ["Ga", 0.3336, 0.499, 0.0579], ["Ga", 0.5011, 0.8343, 0.0567], ["Ga", 0.4993, 0.3316, 0.0571], ["Ga", 0.6671, 0.6679, 0.0567], ["Ga", 0.8335, 0.9987, 0.0563], ["Ga", 0.6656, 0.1647, 0.0572], ["Ga", 0.8331, 0.4997, 0.0568], ["Ga", 0.9988, 0.8318, 0.0577], ["Ga", 0.001, 0.3358, 0.0561], ["N", 0.0, 0.5, 0.0712], ["N", 0.1667, 0.8333, 0.0712], ["N", 0.0, 0.0, 0.0712], ["N", 0.1667, 0.3333, 0.0712], ["N", 0.3333, 0.6667, 0.0712], ["N", 0.3333, 0.1667, 0.0712], ["N", 0.5, 0.5, 0.0712], ["N", 0.6667, 0.8333, 0.0712], ["N", 0.5, 0.0, 0.0712], ["N", 0.6667, 0.3333, 0.0712], ["N", 0.8333, 0.6667, 0.0712], ["N", 0.8333, 0.1667, 0.0712], ["Ga", 0.0, 0.5, 0.1143], ["Ga", 0.1667, 0.8333, 0.1143], ["Ga", 0.0, 0.0, 0.1143], ["Ga", 0.1667, 0.3333, 0.1143], ["Ga", 0.3333, 0.6667, 0.1143], ["Ga", 0.3333, 0.1667, 0.1143], ["Ga", 0.5, 0.5, 0.1143], ["Ga", 0.6667, 0.8333, 0.1143], ["Ga", 0.5, 0.0, 0.1143], ["Ga", 0.6667, 0.3333, 0.1143], ["Ga", 0.8333, 0.6667, 0.1143], ["Ga", 0.8333, 0.1667, 0.1143], ["N", 0.1667, 0.6667, 0.1284], ["N", 0.3333, 1.0, 0.1284], ["N", 0.1667, 0.1667, 0.1284], ["N", 0.3333, 0.5, 0.1284], ["N", 0.5, 0.8333, 0.1284], ["N", 0.5, 0.3333, 0.1284], ["N", 0.6667, 0.6667, 0.1284], ["N", 0.8333, 1.0, 0.1284], ["N", 0.6667, 0.1667, 0.1284], ["N", 0.8333, 0.5, 0.1284], ["N", 0.0, 0.8333, 0.1284], ["N", 1.0, 0.3333, 0.1284], ["Ga", 0.1667, 0.6667, 0.1714], ["Ga", 0.3333, 1.0, 0.1714], ["Ga", 0.1667, 0.1667, 0.1714], ["Ga", 0.3333, 0.5, 0.1714], ["Ga", 0.5, 0.8333, 0.1714], ["Ga", 0.5, 0.3333, 0.1714], ["Ga", 0.6667, 0.6667, 0.1714], ["Ga", 0.8333, 1.0, 0.1714], ["Ga", 0.6667, 0.1667, 0.1714], ["Ga", 0.8333, 0.5, 0.1714], ["Ga", 0.0, 0.8333, 0.1714], ["Ga", 1.0, 0.3333, 0.1714], ["N", 0.0, 0.5, 0.1855], ["N", 0.1667, 0.8333, 0.1855], ["N", 0.0, 0.0, 0.1855], ["N", 0.1667, 0.3333, 0.1855], ["N", 0.3333, 0.6667, 0.1855], ["N", 0.3333, 0.1667, 0.1855], ["N", 0.5, 0.5, 0.1855], ["N", 0.6667, 0.8333, 0.1855], ["N", 0.5, 0.0, 0.1855], ["N", 0.6667, 0.3333, 0.1855], ["N", 0.8333, 0.6667, 0.1855], ["N", 0.8333, 0.1667, 0.1855], ["Ga", 0.0, 0.5, 0.2286], ["Ga", 0.1667, 0.8333, 0.2286], ["Ga", 0.0, 0.0, 0.2286], ["Ga", 0.1667, 0.3333, 0.2286], ["Ga", 0.3333, 0.6667, 0.2286], ["Ga", 0.3333, 0.1667, 0.2286], ["Ga", 0.5, 0.5, 0.2286], ["Ga", 0.6667, 0.8333, 0.2286], ["Ga", 0.5, 0.0, 0.2286], ["Ga", 0.6667, 0.3333, 0.2286], ["Ga", 0.8333, 0.6667, 0.2286], ["Ga", 0.8333, 0.1667, 0.2286], ["N", 0.1667, 0.6667, 0.2427], ["N", 0.3333, 1.0, 0.2427], ["N", 0.1667, 0.1667, 0.2427], ["N", 0.3333, 0.5, 0.2427], ["N", 0.5, 0.8333, 0.2427], ["N", 0.5, 0.3333, 0.2427], ["N", 0.6667, 0.6667, 0.2427], ["N", 0.8333, 1.0, 0.2427], ["N", 0.6667, 0.1667, 0.2427], ["N", 0.8333, 0.5, 0.2427], ["N", 0.0, 0.8333, 0.2427], ["N", 1.0, 0.3333, 0.2427], ["H", 0.3333, 1.0, 0.2651], ["H", 0.1667, 0.1667, 0.2651], ["H", 0.3333, 0.5, 0.2651], ["H", 0.5, 0.8333, 0.2651], ["H", 0.6667, 0.6667, 0.2651], ["H", 0.6667, 0.1667, 0.2651], ["H", 0.8333, 0.5, 0.2651], ["H", 0.0, 0.8333, 0.2651], ["H", 1.0, 0.3333, 0.2651], ["O", 0.4539, 0.1411, 0.9104], ["O", 0.8084, 0.633, 0.6546], ["Be", 0.639, 0.5488, 0.9365], ["O", 0.4737, 0.6691, 0.705], ["Ta", 0.1113, 0.1968, 0.7861], ["N", 0.5431, 0.2967, 0.8099], ["O", 0.9201, 0.0897, 0.7052], ["Be", 0.2075, 0.7346, 0.7262], ["O", 0.3897, 0.353, 0.9138], ["O", 0.7098, 0.6855, 0.7035], ["Ta", 0.235, 0.9456, 0.7723], ["O", 0.9844, 0.0615, 0.761], ["O", 0.3962, 0.6153, 0.8438], ["Ta", 0.1437, 0.0017, 0.8779], ["Ta", 0.8268, 0.7097, 0.7976], ["Be", 0.1705, 0.784, 0.843], ["O", 0.2342, 0.8494, 0.8131], ["O", 0.9738, 0.1555, 0.816], ["O", 0.9415, 0.6172, 0.9074], ["Be", 0.3572, 0.2051, 0.9247], ["O", 0.0469, 0.0731, 0.6568], ["Be", 0.7883, 0.0627, 0.874], ["O", 0.5036, 0.873, 0.8181], ["O", 0.2782, 0.3506, 0.8164], ["O", 0.5599, 0.6281, 0.9185], ["O", 0.0057, 0.7546, 0.7711], ["O", 0.8176, 0.4392, 0.8651], ["Ta", 0.2393, 0.5004, 0.7533], ["O", 0.0512, 0.6373, 0.7128], ["O", 0.4522, 0.4073, 0.8575], ["O", 0.5596, 0.7876, 0.8785], ["O", 0.6548, 0.2817, 0.9616], ["O", 0.2043, 0.8805, 0.732], ["O", 0.8979, 0.2047, 0.657], ["Be", 0.4854, 0.2169, 0.6699], ["O", 0.0334, 0.0536, 0.8598], ["O", 0.3355, 0.1256, 0.7537], ["O", 0.2225, 0.657, 0.7546], ["O", 0.8626, 0.8338, 0.9136], ["O", 0.1705, 0.8747, 0.9184], ["Ta", 0.5166, 0.8468, 0.6846], ["O", 0.8991, 0.4496, 0.7626], ["Be", 0.0121, 0.3601, 0.6616], ["Be", 0.1957, 0.144, 0.6733], ["O", 0.4013, 0.9511, 0.7739], ["O", 0.6247, 0.3372, 0.6587], ["O", 0.3879, 0.7772, 0.9197], ["Be", 0.7897, 0.4676, 0.899], ["N", 0.1773, 0.6691, 0.8654], ["Ta", 0.8118, 0.0327, 0.738], ["N", 0.4971, 0.9812, 0.955], ["Be", 0.4783, 0.8053, 0.9503], ["O", 0.2748, 0.5165, 0.9028], ["Be", 0.3842, 0.8825, 0.8041], ["Be", 0.0426, 0.6732, 0.8801], ["O", 0.7039, 0.8374, 0.7534], ["Be", 0.1586, 0.0603, 0.9454], ["Ta", 0.5909, 0.7932, 0.8369], ["Ta", 0.6097, 0.6513, 0.7401], ["O", 0.7695, 0.9523, 0.8481], ["O", 0.3766, 0.6475, 0.963], ["Be", 0.9251, 0.0025, 0.8336], ["O", 0.8177, 0.1789, 0.757], ["Be", 0.4682, 0.104, 0.8731], ["O", 0.8587, 0.2116, 0.8628], ["Ta", 0.3604, 0.4837, 0.9378], ["O", 0.2484, 0.3029, 0.752], ["Be", 0.9011, 0.3183, 0.7759], ["Ta", 0.3371, 0.6785, 0.8809], ["Ta", 0.3405, 0.5038, 0.6793], ["Ta", 0.9058, 0.5927, 0.7436], ["Be", 0.5146, 0.4265, 0.8912], ["N", 0.6498, 0.8451, 0.9557], ["O", 0.1963, 0.0649, 0.7029], ["O", 0.433, 0.5755, 0.7614], ["Ta", 0.6675, 0.5259, 0.6806], ["O", 0.1675, 0.4015, 0.6539], ["O", 0.6536, 0.6954, 0.8128], ["O", 0.6192, 0.2052, 0.8586], ["O", 0.336, 0.8169, 0.703], ["Ta", 0.6911, 0.1651, 0.9387], ["O", 0.8051, 0.498, 0.7053], ["Be", 0.9442, 0.1085, 0.6727], ["O", 0.8159, 0.5611, 0.8178], ["O", 0.8325, 0.1731, 0.9607], ["O", 0.6502, 0.8652, 0.6566], ["N", 0.3218, 0.102, 0.8579], ["O", 0.5103, 0.4802, 0.9617], ["O", 0.9251, 0.8861, 0.8134], ["O", 0.2122, 0.1005, 0.7994], ["O", 0.978, 0.4804, 0.66], ["O", 0.4663, 0.9769, 0.6609], ["O", 0.2097, 0.357, 0.9602], ["O", 0.8376, 0.2974, 0.8097], ["Ta", 0.9723, 0.7458, 0.9394], ["O", 0.4539, 0.1571, 0.7012], ["Be", 0.95, 0.5443, 0.688], ["O", 0.1734, 0.8603, 0.6599], ["Ta", 0.3686, 0.9439, 0.9206], ["N", 0.0462, 0.6781, 0.9686], ["O", 0.7869, 0.639, 0.957], ["O", 0.3355, 0.1489, 0.655], ["O", 0.0327, 0.9408, 0.9611], ["O", 0.1803, 0.1071, 0.9131], ["Ta", 0.3738, 0.2451, 0.8284], ["Be", 0.3692, 0.4666, 0.8399], ["Be", 0.8973, 0.226, 0.8307], ["O", 0.6562, 0.4734, 0.9073], ["O", 0.4198, 0.9415, 0.8806], ["O", 0.6386, 0.964, 0.7129], ["O", 0.7258, 0.0246, 0.9057], ["O", 0.2104, 0.4743, 0.7133], ["N", 0.4986, 0.5057, 0.6591], ["N", 0.7387, 0.6052, 0.7588], ["Be", 0.7746, 0.2791, 0.8762], ["O", 0.0785, 0.3622, 0.7764], ["O", 0.309, 0.1419, 0.9579], ["Ta", 0.6942, 0.8319, 0.9168], ["O", 0.511, 0.4307, 0.7178], ["Ta", 0.2936, 0.9634, 0.6904], ["Ta", 0.3447, 0.2454, 0.7237], ["Ta", 0.7189, 0.3561, 0.8286], ["O", 0.0663, 0.8112, 0.8629], ["O", 0.2699, 0.2983, 0.6888], ["O", 0.7748, 0.3053, 0.91], ["O", 0.3598, 0.6673, 0.6571]]}, "definitions": "The barrier for holes is the channel's valence edge less the insulator's, and that for electrons is the insulator's conduction edge less the channel's. By our own rule, the glass's valence edge passes over one filled level for every 20 anions, which in oxides usually puts it 0.2 to 0.7 eV under the highest, and with nitrogen can put it further. Its conduction edge passes over up to as many empty levels that are spread over fewer than ten atoms.", "run_times": ["r²SCAN and HSE06 on the channel's crystal (4 atoms): 11 s on 16 vCPUs (Intel Xeon).", "melt, quench and vibrations of the glass with PET-MAD, 6 runs (112 atoms): 2,240 to 4,378 s each on 4 vCPUs (AMD EPYC).", "r²SCAN relaxation of the glass in the DFT code, 6 runs (112 atoms): 217 to 335 s each on 16 vCPUs (Intel Xeon).", "levels of the glass in the DFT code, once with HSE06 and twice with dielectric-dependent PBE0, 6 runs (112 atoms): 156 to 356 s each on 16 vCPUs (AMD EPYC, Intel Xeon).", "melt and quench of the insulator on the channel with PET-MAD, 10 runs (294 atoms): 914 to 3,107 s each on 16 vCPUs (AMD EPYC, Intel Xeon).", "r²SCAN relaxation of the stack in the DFT code, 10 runs (384 atoms): 375 to 1,155 s each on 16 vCPUs (AMD EPYC, Intel Xeon)."]}